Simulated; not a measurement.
{"formula": "Na2SiN2", "space_group": "Ibam", "property": "electric field gradients and quadrupole couplings", "method": {"name": "r²SCAN", "program": "dft", "known_error": "In our tests on 74 crystals, 83 quadrupole couplings of various elements lay typically 10% from the measured ones, and within 25% four times in five, though small ones can be far off."}, "notes": ["The gradients are for atoms at rest. Vzz is the tensor's principal value of largest size. A coupling is the size of eQVzz/h, for the isotope's tabulated quadrupole moment Q (Stone, IAEA, INDC(NDS)-0833, 2021).", "The remaining notes are on the crystal's structure and ground state.", "The gap in r²SCAN is typically 20 to 30% too narrow, by our tests."], "caution": "Some of these results are doubtful; see the notes after them.", "structure": {"cell": {"a": 5.472, "b": 9.411, "c": 4.811}, "sites": [["Na", "8j", 0.1161, 0.3433, 0], ["Si", "4a", 0, 0, 0.25], ["N", "8j", 0.1748, 0.0925, 0]], "relaxed_in": "r²SCAN", "starting_structure": "a calculated one, made by putting other elements into a structure from the Materials Project or the Crystallography Open Database and relaxing it with the learned potential PET-OMat"}, "values": {"sites": {"Na": {"Vzz_1e21_V_per_m2": 1.92, "asymmetry": 0.96, "Vzz_axis": "along c", "isotope": "23Na", "quadrupole_coupling_size_MHz": 4.84, "highest_NQR_line_MHz": 2.77}, "Si": {"Vzz_1e21_V_per_m2": -1.9, "asymmetry": 0.78}, "N": {"Vzz_1e21_V_per_m2": 1.96, "asymmetry": 0.36, "isotope": "14N", "quadrupole_coupling_size_MHz": 0.967, "highest_NQR_line_MHz": 0.811}}}, "ground_state": {"method": "r²SCAN", "program": "dft", "energy_above_hull_meV_per_atom": 0, "magnetic_order": "none"}, "notes_on_the_results": {"notes": ["Where the asymmetry is near 1, Vzz's sign and axis say little."]}, "run_times": {"this_property": ["r²SCAN single point with electric field gradients (10 atoms, 300 k-points): 12 s on 4 vCPUs (Intel Xeon)."]}}